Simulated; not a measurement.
{"formula": "Cd2ZnSe3", "space_group": "Imm2", "property": "point defect", "of": {"defect": "F on Se's site", "site": ["Se", "2b", 0, 0.5, 0.7237]}, "method": {"name": "HSE06 supercell at one k-point, with the atoms held where r²SCAN+rVV10 left them after a search in PBEsol, and corrected for its size", "program": "VASP 6.6.1, with our DFT code for the band gap and the permittivities, and pydefect 0.10.1 for the correction", "known_error": "Twenty donors' levels were 0.13 eV from measured ones on average, but the eight deeper than 0.1 eV were 0.3 off and the worst 1.2."}, "notes": ["Charges from +1 to −1 were calculated, in a supercell of 48 atoms whose images lie 10.3 Å apart. There, at one mean-value k-point, away from Γ, VASP relaxed 13 defect structures with PBEsol, and then, with r²SCAN+rVV10, the best at each charge that the defect held. A relaxation stops, often at its first step in the second functional, once it is predicted to gain under 4 meV more in the first or 8 meV in the second, and that gain is counted. One that runs out of steps may have up to 50 meV left. The size correction (after Kumagai and Oba) uses a static permittivity of 9.7 to 9.9 by axis. Of two sites it is on the one that is lowest at a charge of +1, by 0.12 eV in PBEsol. Its other charges were started only there, and on another site its levels may differ.", "Only the nearest neighbours are listed, so longer bonds may be left out.", "A shallow level's depth isn't the hybrid's own, since the model takes its mass and permittivity from the study in r²SCAN.", "The remaining notes are on the crystal's structure and ground state.", "The gap in r²SCAN+rVV10 is typically 20 to 30% too narrow, by our tests."], "structure": {"cell": {"a": 4.179, "b": 12.61, "c": 5.976}, "sites": [["Cd", "4d", 0, 0.3367, 0], ["Zn", "2a", 0, 0, 0.0014], ["Se", "2b", 0, 0.5, 0.7237], ["Se", "4d", 0, 0.1586, 0.7676]], "relaxed_in": "r²SCAN+rVV10", "starting_structure": "a calculated one from the Alexandria database"}, "values": {"host_band_gap_eV": 1.71, "stable_charges": [1, 0], "transition_levels": [{"charges": "+1/0", "above_valence_band_eV": 1.69, "below_conduction_band_eV": 0.02, "kind": "shallow donor"}]}, "ground_state": {"method": "r²SCAN+rVV10", "program": "our DFT code", "energy_above_hull_meV_per_atom": 8, "magnetic_order": "none"}, "notes_on_the_results": {"notes": ["VASP then ran HSE06 on three of the defect's structures and on the perfect cell, with the atoms held. Those are the states that were stable in r²SCAN or might become so, and the hybrid hasn't tested any other charge. The valence-band top is the perfect cell's highest level, moved by r²SCAN's step from its k-point to the true top, and the gap of 1.7 eV is HSE06's by our DFT code.", "As the Fermi level rises through the gap, the defect's charge goes from +1 to 0. (+1/0) is shallow: no deeper state of its electron was found, and a hydrogen-like model with a calculated band mass of 0.12 free-electron masses binds it by roughly 0.017 eV. No negative state was found to be stable in the gap (though the crossing (+1/−1) lies only 0.17 eV inside the conduction band).", "Counting from the valence-band top, the study from r²SCAN+rVV10's energies, in the same gap, has (+1/−1) at 1.65 eV.", "At a charge of +1, it has 1 Zn at 2.06 Å and 2 Cd at 2.44 Å, where Se had 2 Zn at 2.48 Å and 2 Cd at 2.64 Å (of which 1 Zn is now 3.86 Å away), and lies 0.7 Å off the site."]}, "run_times": {"this_property": ["Our DFT code, r²SCAN single point, 2 runs (6 atoms): 7 s (64 k-points) and 7 s (243 k-points) on 4 vCPUs.", "Our DFT code, r²SCAN single point with band energies (6 atoms, 64 k-points, bands at 78 k-points): 6 s on 16 vCPUs (AMD EPYC).", "Our DFT code, r²SCAN single point with band energies, 2 runs (6 atoms, bands at 4 k-points): 8 s (64 k-points) and 11 s (135 k-points) on 4 vCPUs.", "Our DFT code, HSE06 single point (6 atoms, 135 k-points): 52 s on 16 vCPUs (AMD EPYC).", "Our DFT code, r²SCAN DFPT Γ-point phonons, permittivity and Born charges with their ground state (6 atoms, 144 k-points, 576-point k-mesh for the density and further k-points of its own for the field's response): 87 s on 16 vCPUs (AMD EPYC).", "pydefect, finite-size charge corrections, 18 runs: 2 to 4 s each on 4 vCPUs, summing to 46 s.", "Its runs, timed or not, include those on the perfect crystal, and the semilocal search for the defect's structures."]}}